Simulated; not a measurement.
{"formula": "SrHfN2", "space_group": "R-3m", "property": "band gap", "method": {"name": "HSE06, without phonons or spin–orbit coupling, but for the values that name the coupling", "program": "dft", "known_error": "In our tests on 150 semiconductors to which it gave 1 to 4 eV, HSE06 missed the measured gap by 0.3 eV on average, and was up to about 1 eV too narrow in ionic ones."}, "notes": ["The change that spin–orbit coupling makes to the gap is from HSE06 made self-consistent with it.", "In our tests on 16 gaps under 4 eV, HSE06 with the coupling was 0.2 eV narrower than measured on average, and it can be 1 eV narrower in an ionic crystal.", "Coordinates of k are in the reciprocal axes of the conventional cell.", "The remaining notes are on the crystal's structure and ground state.", "A real form can lie above another if it is made at high pressure or temperature. DFT can also misrank two forms, as r²SCAN puts rutile above anatase, and hcp Co above bcc."], "caution": "The crystal's structure or ground state is in some doubt; see the notes after the results.", "values": {"band_gap_eV": 1.19, "gap_type": "indirect", "valence_top_at": "Γ", "conduction_bottom_at": "zone-boundary point k = (0, 0.5, 1)", "least_direct_gap_eV": 1.85, "least_direct_gap_at": "zone-boundary point k = (0, 0.5, 1)", "band_gap_with_spin_orbit_eV": 1.13, "least_direct_gap_with_spin_orbit_eV": 1.78}, "structure": {"cell": {"a": 3.341, "c": 17.712}, "sites": [["Sr", "3a", 0, 0, 0], ["Hf", "3b", 0, 0, 0.5], ["N", "6c", 0, 0, 0.2328]], "relaxed_in": "r²SCAN", "starting_structure": "a calculated one from the Materials Project"}, "ground_state": {"method": "r²SCAN", "program": "dft", "energy_above_hull_meV_per_atom": 17, "band_gap_eV": 0.63, "band_gap_with_spin_orbit_eV": 0.59, "magnetic_order": "none"}, "notes_on_the_results": {"notes": ["The remaining notes are on the crystal's structure and ground state.", "The crystal lies 17 meV per atom above another structure of this formula, one from the Materials Project in space group P4/nmm."]}, "run_times": {"this_property": ["HSE06 single point, 2 runs (4 atoms): 5 s (64 k-points) and 11 s (256 k-points) on 16 vCPUs (AMD EPYC).", "HSE06+SOC single point (4 atoms, 64 k-points): 15 s on 16 vCPUs (AMD EPYC).", "Together these used 8.3 vCPU-minutes."]}}